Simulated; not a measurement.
{"formula": "Sr2RhIrIn4", "space_group": "Amm2", "property": "optical response and colour of a metal", "method": {"name": "r²SCAN", "program": "dft", "known_error": "In our tests on 21 metals, its reflectance near 633 nm missed the measured one by 4 percentage points in the median, but by 19 to 28 in copper, TiN and AuAl₂, and in an earlier test by 38 in VN."}, "notes": ["The spectrum is that of independent particles, without local fields or spin–orbit coupling. The free electrons' damping isn't calculated, but taken as 0.1 eV. The transitions between bands are smeared by 0.1 eV, and their lifetimes, which would smooth peaks and dips, are left out.", "A reflectance is a flat surface's at normal incidence, and the colour is that of its mirror reflection in daylight. They and ε are means over polarisations. The film is free-standing and has that mean ε, and the sunlight is AM1.5G. The sphere is far smaller than the wavelength, and a value for a range is a mean over photon energy. The dip is the lowest clear local minimum from 390 to 750 nm, and its place is only rough.", "The lowest plasmon is taken as the first energy at which ε₁ rises through zero with an ε₂ under 2, or under 5 if that zero is sharp. The strongest peak of energy loss can lie far higher. Over 8 eV ε₁ often grazes zero, so the plasmon can be many eV wide, and another zero could have counted. Its energy hasn't been tested against measurement."], "values": {"unscreened_plasma_energy_of_free_electrons_eV": 4.23, "least_unscreened_plasma_energy_over_polarisations_eV": 3.04, "polarisation_of_plasmon_and_onset": "along b", "lowest_plasmon_eV": 11.81, "interband_onset_eV": null, "reflectance_percent": {"450 nm": 45, "550 nm": 49, "633 nm": 55, "650 nm": 57}, "permittivity_at_633_nm": {"ε1": -3.7, "ε2": 11}, "dip_in_reflectance": {"wavelength_nm": 410, "reflectance_percent": 42}, "interband_ε2": {"0.5 eV": 46, "0.75 eV": 33, "1 eV": 25, "1.25 eV": 23, "1.5 eV": 20, "2 eV": 11, "3 eV": 9.8, "5 eV": 4.8}, "plasmonic_quality_−ε1/ε2_at_633_nm": 0.33, "colour_CIELAB": {"L*": 76, "a*": 2, "b*": 5, "C*": 5}, "sunlight_absorbed_by_an_opaque_piece_percent": 42, "daylight_through_a_10_nm_film_percent": 36, "width_of_hyperbolic_range_eV": 0.0, "absorption_of_a_small_sphere_in_water_um2_per_um3": {"400 to 700 nm": 22, "700 to 1350 nm": 6.2}, "mean_interband_ε2_from_800_to_2500_nm": 28}, "structure": {"cell": {"a": 7.967, "b": 4.414, "c": 11.004}, "sites": [["Sr", "2a", 0, 0, 0], ["Sr", "2b", 0.5, 0, 0.118], ["Rh", "2a", 0, 0, 0.2748], ["Ir", "2b", 0.5, 0, 0.8406], ["In", "4c", 0.1953, 0, 0.7155], ["In", "4c", 0.3035, 0, 0.4002]], "relaxed_in": "r²SCAN", "starting_structure": "a calculated one from the Open Quantum Materials Database"}, "ground_state": {"method": "r²SCAN", "program": "dft", "energy_above_hull_meV_per_atom": 1, "magnetic_order": "none"}, "notes_on_the_results": {"notes": ["The free electrons' plasma energy is 4.23 eV (4.6 along a, 4.8 along b and 3.0 along c). The plasmon is given for light polarised along b, where the crystal conducts best. That polarisation's ε₁ first rises through zero at 4.44 eV, but with an ε₂ of 5.8 that is too damped to count as a plasmon. The lowest zero that is sharp, or has little loss, is the plasmon at 11.81 eV.", "For light polarised along b, the ε₂ of the transitions between bands is already over 1 at 0.3 eV, the lowest energy that is looked at, so no onset is given. A clear window, in which it stays under 1 just above the plasmon, is looked for only where the plasmon lies under 5 eV.", "At 633 nm, by axis, ε is −5.9 + 8.7i along a, −9.4 + 12i along b and 4.1 + 13i along c. Depending on the polarisation, it reflects 58% along a, 65% along b and 43% along c, a contrast of 23 points by the unrounded values.", "The absorption of a small sphere of it in water has no strong, clear peak between 0.5 and 5 eV, but rises to 86 μm² per μm³ by 5 eV. The sphere's plasmon needs ε₁ near −3.5 and a small ε₂.", "From 1.46 eV to 2.47 eV, ε₁ is negative for one polarisation and positive for another, and that is the widest of several such stretches. But to count as hyperbolic it has to be larger in size than ε₂ in both, and no such range is 0.05 eV wide. Within that stretch it comes nearest at 2.12 eV, where ε is −3.1 + 8.0i along a, −5.5 + 12i along b and 5.7 + 14i along c."]}, "run_times": {"this_property": ["r²SCAN single point with independent-particle optics (8 atoms, 320 k-points, 80-point k-mesh for the optics, 130 bands, k·p interpolation between the k-points): 1.9 min on 4 vCPUs (AMD EPYC)."]}}